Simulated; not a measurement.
{"property": "XPS core-level shifts at a defect", "host": "4H-SiC", "formula": "SiC", "space_group": "P6_3mc", "defect": "As on a site of Si next to an interstitial O", "symbol": "As_Si–O_i(+1)", "charge": 1, "series": ["Core-level shifts of As in 4H-SiC", "Core-level shifts of O in 4H-SiC", "Core-level shifts of the host's atoms around a guest on a site of Si next to an interstitial O in 4H-SiC"], "method": "Every value is calculated by DFT, and not measured, in the plane-wave PAW program VASP 6.6.1. The cell has 160 sites, on a lattice from r²SCAN in our DFT code, with one mean-value k-point, a cutoff of 410 eV and the PAW files As_GW, C, O and Si_GW. The start is the lowest state of this charge in an earlier search of many sites, shapes and spins, in r²SCAN and HSE06. Its relaxation is in the meta-GGA r²SCAN, as a closed shell. That state's bonds, charges and core levels are used to choose at most three atoms, within 5.5 Å of the defect. On that structure, r²SCAN, the screened hybrid HSE06 and the GGA PBEsol give each one's binding energy as the difference of two total energies (ΔSCF), without and with a whole core hole. Its electron leaves the cell, the valence electrons relax, and the atoms and the other core electrons are held. The hole has no spin, and there is no spin–orbit coupling. Such an energy holds a constant of the PAW file, so only its shift is given, from a reference in the same supercell. Our own code aligns each cell with the perfect one by its far atoms' core levels, and takes out the potential of a charged defect's images, as Kumagai and Oba's point charges (Phys. Rev. B 89, 195205) in the crystal's calculated static permittivity. Bader charges are from critic2, with the smooth valence density summed in the whole density's basins, so they can differ from all-electron ones. The warm-ups start from neutral atoms' density, which in a charged cell draws a harmless warning from VASP's mixer (BRMIX).", "definitions": "A positive shift is to a higher binding energy. It's that between two peaks of one sample, with one Fermi level, in the limit of few defects. A defect that moves the Fermi level also moves all the peaks together, which isn't counted. A charged defect's own potential is counted, with no screening by free carriers or by a nearby defect of the other sign. The initial-state part is from the Kohn–Sham core level in the ground state, and the screening part is the rest, which is negative where the electrons screen the hole better than at the reference. The final state is the one that an SCF with a closed shell reached, and there are no satellites, widths or intensities. Few atoms lie beside a dilute defect, so a shift doesn't show that its peak could be seen. A small v is a vacancy.", "lab_check": "This method missed its lab check, whose mark was a mean miss of 25%. On 36 shifts of a host's atom with one or two known bonds changed, r²SCAN's mean miss was 0.63 eV, or 56% of the measured shifts' mean size (59% in HSE06 and 52% in PBEsol). Of the 34 that were measured at 0.3 eV or more, it gave 33 the right sign and 1 almost no shift, but it gave the smaller shift of Si–H in silicon the wrong sign. All are lines of O, C, Si, Ge or As, so no metal's line was checked, and none was measured at a lone defect in a bulk crystal. They are of the same bond at a surface, at an interface or in a film, where its strain, screening and charge differ. Our shift was too large in 13 of the 14 where our defect was charged (mostly O–H), and too small in 15 of the 22 where it was neutral. On 6 shifts between two forms of a guest, mostly in heavily doped or implanted samples, r²SCAN's mean miss was 2.55 eV (89%), with every sign right. Most of that miss is from two shifts in SiO₂ between forms of opposite charge, which it made about 2.5 times too large.", "known_error": "In our tests in r²SCAN, a cell about twice as large moved 35 shifts at 16 charged defects by a mean 0.02 eV (1.5% of their mean size) and at most 0.08, and 12 shifts at 6 neutral ones by a mean 0.04 eV (6%) and at most 0.15, at a deep defect in silicon. A cutoff of 600 eV with harder PAW files for the light elements moved 20 shifts by a mean 0.01 eV (0.7%). Like atoms' core levels in the perfect cells differ by up to 0.04 eV, and mostly by under 0.01, so a shift of under 0.1 eV means little. Searching 61 defects again, with three times the random moves, found a lower state at 7 of their 183 stable charges (4%).", "notes": ["This PAW file for As freezes the shallow 3d shell that holds the hole, which can put its shifts off, above all beside O or F. "], "lines": [{"line": "As 3d", "atom": "As1", "which": "the defect's own As", "neighbours_in_r²SCAN": "4 C at 1.89 to 1.93 Å", "Bader_charge_in_r²SCAN_e": 1.34, "against": "the line of As_Si(+1) in the same crystal", "shift_eV": {"r²SCAN": -0.15, "HSE06": -0.15, "PBEsol": -0.14}, "agreement_between_methods": "The three methods agree on the sign. They span 0.01 eV, or 7% of their mean size.", "parts_in_r²SCAN_eV": {"initial_state": -0.15, "screening": 0.0}, "alignment_and_images_included_in_r²SCAN_eV": 0.04, "reference_sites_in_r²SCAN": [{"neighbours": "4 C at 1.92 Å", "Bader_charge_e": 1.34}]}, {"line": "O 1s", "atom": "O2", "which": "the defect's own O", "neighbours_in_r²SCAN": "1 C at 1.38 Å and 2 Si at 1.60 to 2.05 Å", "Bader_charge_in_r²SCAN_e": -1.47, "against": "the line of O_C(+2) in the same crystal", "shift_eV": {"r²SCAN": -1.66, "HSE06": -1.66, "PBEsol": -1.44}, "agreement_between_methods": "The three methods agree on the sign. They span 0.22 eV, or 14% of their mean size.", "parts_in_r²SCAN_eV": {"initial_state": -2.55, "screening": 0.89}, "alignment_and_images_included_in_r²SCAN_eV": -0.28, "reference_sites_in_r²SCAN": [{"neighbours": "4 Si at 2.00 to 2.02 Å", "Bader_charge_e": -1.66}]}, {"line": "C 1s", "atom": "C3", "which": "the C whose bonds the defect changes most, or one of several such, which is on or near a site of its own, 1.4 Å from the nearest part of the defect", "neighbours_in_r²SCAN": "1 O at 1.38 Å, 2 Si at 1.85 to 1.89 Å and 1 As at 1.89 Å", "Bader_charge_in_r²SCAN_e": -1.0, "against": "the line of C on the same kind of site in the perfect crystal", "shift_eV": {"r²SCAN": 2.21, "HSE06": 2.21, "PBEsol": 2.13}, "shift_from_the_mean_line_of_all_its_sites_eV": {"r²SCAN": 2.19, "HSE06": 2.18, "PBEsol": 2.1}, "agreement_between_methods": "The three methods agree on the sign. They span 0.08 eV, or 4% of their mean size.", "parts_in_r²SCAN_eV": {"initial_state": 2.12, "screening": 0.09}, "alignment_and_images_included_in_r²SCAN_eV": 0.39, "reference_sites_in_r²SCAN": [{"is_this_atom's": true, "share": 0.5, "neighbours": "4 Si at 1.88 to 1.90 Å", "Bader_charge_e": -2.73, "shift_from_the_mean_eV": -0.03}, {"share": 0.5, "neighbours": "4 Si at 1.89 Å", "Bader_charge_e": -2.73, "shift_from_the_mean_eV": 0.03}]}], "structure_in_r²SCAN": {"shape": "One As lies on a 4-fold site of Si, with 4 C at 1.89 to 1.93 Å. One O lies 0.97 Å from a 4-fold site of C, with 1 C at 1.38 Å and 2 Si at 1.60 to 2.05 Å. Those two atoms are 2.66 Å apart. Of the host's other atoms, these have drawn apart: Si–C from 1.90 to 2.79 Å. The site of Si that holds As is of kind 1 of 2, which has 4 C at 1.88 to 1.89 Å in the perfect crystal. The site of C that holds C and O is of kind 1 of 2, which has 4 Si at 1.88 to 1.90 Å in the perfect crystal.", "largest_force_eV_per_Å": 0.03, "triplet_above_the_closed_shell_at_this_structure_and_k_point_eV": 2.94, "nearest_and_most_shifted_atoms": {"columns": "atom, x, y and z (Å from the defect's middle), Bader charge (e), and initial-state shift (eV; As 3d, C 1s, O 1s and Si 2p) from its own site in the perfect crystal, or for one of the defect's own atoms from its reference", "rows": ["As1 -1.032 0.317 0.777 +1.34 -0.15", "O2 1.032 -0.317 -0.777 -1.47 -2.55", "C3 0.577 -0.632 0.491 -1.00 +2.12", "Si4 0.620 -0.571 -2.301 +2.85 +0.46", "C5 -0.988 0.309 2.677 -2.26 +1.14", "C6 -2.539 -0.606 0.021 -2.24 +1.29", "C7 -0.957 2.088 0.023 -2.22 +1.35", "Si8 2.172 0.329 0.806 +2.79 +0.53", "C9 2.192 0.343 -2.690 -2.71 -0.04", "Si10 0.560 -2.462 0.782 +2.76 +0.25", "C11 2.120 2.054 0.044 -2.70 +0.44", "C12 3.640 -0.573 0.047 -2.70 +0.39", "C13 -0.983 0.304 -2.572 -2.75 +0.46", "C14 0.570 -2.388 -2.574 -2.75 +0.33", "Si15 2.126 2.053 -1.884 +2.72 +0.36", "Si16 3.641 -0.569 -1.880 +2.71 +0.33", "Si17 -2.507 -2.395 0.669 +2.74 +0.48", "Si18 -2.498 -0.593 -1.902 +2.73 +0.53", "Si19 -0.955 2.065 -1.898 +2.73 +0.51"]}, "references": {"As_Si(+1)": "One As lies on a 4-fold site of Si, with 4 C at 1.92 Å. The site of Si that holds As is of kind 1 of 2, which has 4 C at 1.88 to 1.89 Å in the perfect crystal.", "O_C(+2)": "One O lies on a 4-fold site of C, with 4 Si at 2.00 to 2.02 Å. The site of C that holds O is of kind 1 of 2, which has 4 Si at 1.88 to 1.90 Å in the perfect crystal."}, "primitive_cell_Å": ["3.0779 0.0000 0.0000", "-1.5390 2.6655 0.0000", "0.0000 0.0000 10.0772"], "supercell_matrix": [[0, 4, 0], [2, -1, -1], [-5, -2, 0]], "nearest_image_Å": 12.3}, "run_times": ["r²SCAN relaxation in VASP, with core levels and a triplet's single point, 3 runs (160 to 161 atoms): 325 to 726 s each on 16 vCPUs (AMD EPYC, Intel Xeon).", "r²SCAN relaxation of the perfect cell in VASP, with core levels and Bader charges (160 atoms): 369 s on 16 vCPUs (AMD EPYC).", "r²SCAN single point in VASP, and its Bader charges in critic2, 4 runs (160 to 161 atoms): 228 to 310 s each on 16 vCPUs (AMD EPYC).", "r²SCAN single points without a core hole and with each, in VASP, from a semilocal warm-up, 4 runs (160 to 161 atoms): 382 to 752 s each on 16 vCPUs (AMD EPYC).", "HSE06 single point without a core hole, in VASP, from a semilocal warm-up, 4 runs (160 to 161 atoms): 331 to 713 s each on 16 vCPUs (AMD EPYC, Intel Xeon).", "HSE06 single point with a core hole, in VASP, from a semilocal warm-up, 7 runs (160 to 161 atoms): 449 to 757 s each on 16 vCPUs (AMD EPYC).", "PBEsol single points without a core hole and with each, in VASP, from a semilocal warm-up, 4 runs (160 to 161 atoms): 113 to 450 s each on 16 vCPUs (AMD EPYC, Intel Xeon).", "PBEsol single point without a core hole, in VASP, from a semilocal warm-up (160 atoms): 72 s on 16 vCPUs (AMD EPYC)."]}